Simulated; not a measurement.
{"formula": "MgInBi", "space_group": "Pnma", "property": "electric field gradients and quadrupole couplings", "method": {"name": "r²SCAN+rVV10", "program": "dft", "known_error": "In our tests on 74 crystals, 83 quadrupole couplings of various elements lay typically 10% from the measured ones, and within 25% four times in five, though small ones can be far off."}, "notes": ["The gradients are for atoms at rest. Vzz is the tensor's principal value of largest size. A coupling is the size of eQVzz/h, for the isotope's tabulated quadrupole moment Q (Stone, IAEA, INDC(NDS)-0833, 2021, and for Bi arXiv:2503.19488). The gradients are calculated with harder PAW data than usual, which can change the gradients at elements other than Bi by about a tenth.", "Spin–orbit coupling is left out, which can move the gradients at and beside In and Bi. In our tests it moved some heavy elements' by next to nothing, and Bi's in Bi₂Se₃ by over half."], "caution": "Some of these results are doubtful; see the notes after them.", "structure": {"cell": {"a": 8.158, "b": 4.921, "c": 8.38}, "sites": [["Mg", "4c", 0.1252, 0.25, 0.0688], ["In", "4c", 0.0084, 0.25, 0.6943], ["Bi", "4c", 0.2504, 0.25, 0.403]], "relaxed_in": "r²SCAN+rVV10", "starting_structure": "a calculated one from the Alexandria database"}, "values": {"sites": {"Mg": {"Vzz_1e21_V_per_m2": 0.33, "asymmetry": 0.15, "isotope": "25Mg", "quadrupole_coupling_size_MHz": 1.6, "highest_NQR_line_MHz": 0.477}, "In": {"Vzz_1e21_V_per_m2": -6.5, "asymmetry": 0.17, "isotope": "115In", "quadrupole_coupling_size_MHz": 121, "highest_NQR_line_MHz": 20.2}, "Bi": {"Vzz_1e21_V_per_m2": -15.2, "asymmetry": 0.82, "Vzz_axis": "towards a neighbouring Mg", "isotope": "209Bi", "quadrupole_coupling_size_MHz": 155, "highest_NQR_line_MHz": 24.4}}}, "ground_state": {"method": "r²SCAN+rVV10", "program": "dft", "energy_above_hull_meV_per_atom": 59, "magnetic_order": "none"}, "notes_on_the_results": {"notes": ["At Bi, a coarser mesh of k-points changes the gradient by 6%.", "By Löwdin's projections, Bi's p orbital along the axis of Vzz holds 1.40 electrons, and the two across it 1.28 each on average. These counts move charge from anions to cations, so they compare only between sites with like neighbours, and to about 0.03 electron. In our tests an imbalance of under 0.2 electron followed the gradient poorly.", "At Mg and In, a coarser mesh of k-points may change the gradient by up to a quarter, or by 0.04 × 10²¹ V/m² where it is small.", "Where the asymmetry is near 1, Vzz's sign and axis say little."]}, "run_times": {"this_property": ["r²SCAN+rVV10 single point with electric field gradients, 2 runs (12 atoms, 800 eV cutoff): 30 s (240 k-points) and 51 s (576 k-points) on 16 vCPUs (AMD EPYC).", "r²SCAN+rVV10 single point (12 atoms, 240 k-points): 18 s on 16 vCPUs (AMD EPYC).", "Together these used 26 vCPU-minutes."]}}